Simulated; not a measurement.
{"formula": "Te", "space_group": "P3_121", "property": "a dopant's or impurity's charge states, levels and formation energy", "of": {"defect": "interstitial Co"}, "series": ["Guests between the atoms in Te (P3_121)", "Co between the atoms in different crystals"], "results": {"r²SCAN+rVV10": {"method": {"name": "r²SCAN+rVV10 supercell at one k-point, searched from several starting structures in PBEsol, corrected for its size, and set against HSE06's band edges, with the energies of the states that are stable or nearly so from a larger supercell of 117 atoms at four k-points", "program": "VASP 6.6.1 for the supercells and the alignment of the band edges, and our DFT code for the host's permittivities, gap in HSE06 and competing phases, with our own scripts for the search, the relaxations and the size correction", "known_error": "As it's run here, against 10 measured levels of interstitials (all in Si or Ge), this method was 0.08 eV off on average, or 7% of the gap (18% at worst), where guessing mid-gap is 27% off. Any that it didn't find in the gap (2) count as at its edge. That passed our mark. For impurities of all sorts it missed our pass mark in Ge, since it lacked over a fifth of the levels and it often mistook the change from one guest to another: 29 levels were 24% of the gap off on average, and mostly too high. The tests of the method as it's run here weren't blind: the calculation, and our rules for which values count, were refined after results on those cases had been seen, though nothing was fitted to them. Formation energies were checked only for 8 interstitial 3d metals in Si, and were 0.43 eV (16%) from measured ones on average, and mostly too low.", "formation_energies": "They are VASP's, all lowered by 0.03 eV, which is our DFT code's difference from it on single points at a charge of +1, each with its own elements. That is because VASP's PAW files here are lighter."}, "values": {"host_band_gap_in_HSE06_eV": 0.61, "stable_charges": [1, 0], "transition_levels": [{"charges": "+1/0", "above_valence_band_eV": 0.54, "below_conduction_band_eV": 0.07}], "formation_energy_with_fermi_level_at_valence_band_top_eV": {"+1": 1.11, "0": 1.66, "-1": 2.34}, "formation_energy_with_fermi_level_in_mid_gap_eV": 1.42, "growth_for_these_energies": {"favours_the_defect": "most", "chemical_potentials_from_elements_at_0_K_eV": {"Co": -0.62}, "in_equilibrium_with": ["solid CoTe₂ from the Materials Project"]}, "unpaired_electrons": {"+1": 2, "0": 1}}, "bader_charges": {"method": "Bader's partition of r²SCAN+rVV10's density in our DFT code, on VASP's structures and spins, in units of e. They are usually much smaller than formal charges.", "by_the_cell's_charge": {"+1": {"guest": 0.36, "nearest_neighbours": [{"element": "Te", "count": 6, "mean_charge": -0.03, "in_the_perfect_crystal": 0.0}]}, "0": {"guest": 0.21, "nearest_neighbours": [{"element": "Te", "count": 6, "mean_charge": -0.02, "in_the_perfect_crystal": 0.0}]}}}, "second_code": {"method": "Our DFT code repeated the stable states in r²SCAN+rVV10 as single points on VASP's structures and spins, with its own PAW files and its own energies of the elements. It then searched each for a lower electronic state, with the spin free and the atoms held. The structures, the band edges, any change in a larger supercell and any hydrogen-like estimate are taken from the first calculation, so those aren't checked.", "levels_above_valence_band": {"(+1/0)": {"VASP_eV": 0.54, "dft_eV": 0.59, "difference_as_percent_of_the_gap": 7.7}}, "formation_energy_from_the_elements_in_mid_gap": {"VASP_eV": 0.83, "dft_eV": 0.8, "difference_as_percent": -3.7}, "search_by_charge": {"+1": "It found no state more than 0.05 eV lower.", "0": "It found no state more than 0.05 eV lower."}}}, "HSE06": {"method": {"name": "HSE06 supercell at one k-point, with the atoms relaxed from where r²SCAN+rVV10 left them after a search in PBEsol, and also from where the other hybrid did, and corrected for its size, with r²SCAN+rVV10's changes of energy in a larger supercell of 117 atoms at four k-points", "program": "Our DFT code, after the semilocal runs in VASP 6.6.1, with our own scripts for the search, the relaxations and the size correction", "known_error": "As it's run here, against 9 measured levels of interstitials (all in Si or Ge), this method was 0.13 eV off on average, or 12% of the gap (28% at worst), where guessing mid-gap is 26% off. Any that it didn't find in the gap (2) count as at its edge. That missed our pass mark, since it lacked over a fifth of the levels. It gave no value for 1 more. For impurities of all sorts it missed our pass mark in Ge, since it lacked over a fifth of the levels and it often mistook the change from one guest to another: 30 levels were 24% of the gap off on average, and mostly too high. The tests of the method as it's run here weren't blind: the calculation, and our rules for which values count, were refined after results on those cases had been seen, though nothing was fitted to them."}, "values": {"host_band_gap_eV": 0.61, "stable_charges": [1, 0], "further_charges_may_be_stable": true, "transition_levels": [{"charges": "+1/0", "above_valence_band_eV": null, "below_conduction_band_eV": null}]}}, "DD-RSH-CAM": {"method": {"name": "DD-RSH-CAM supercell at one k-point, with the atoms relaxed from where r²SCAN+rVV10 left them after a search in PBEsol, and also from where the other hybrid did, and corrected for its size, with r²SCAN+rVV10's changes of energy in a larger supercell of 117 atoms at four k-points", "program": "Our DFT code, after the semilocal runs in VASP 6.6.1, with our own scripts for the search, the relaxations and the size correction", "known_error": "As it's run here, against 9 measured levels of interstitials (all in Si or Ge), this method was 0.23 eV off on average, or 20% of the gap (54% at worst), and mostly too high, where guessing mid-gap is 26% off. Any that it didn't find in the gap (2) count as at its edge. That missed our pass mark, since it lacked over a fifth of the levels. It gave no value for 1 more. For impurities of all sorts it missed our pass mark in Ge, since it lacked over a fifth of the levels and it often mistook the change from one guest to another: 30 levels were 23% of the gap off on average, and mostly too high. The tests of the method as it's run here weren't blind: the calculation, and our rules for which values count, were refined after results on those cases had been seen, though nothing was fitted to them."}, "values": {"host_band_gap_eV": 0.41, "stable_charges": [1, 0], "further_charges_may_be_stable": true, "transition_levels": [{"charges": "+1/0", "above_valence_band_eV": null, "below_conduction_band_eV": null}]}}}, "agreement": "The functionals r²SCAN+rVV10, HSE06 and DD-RSH-CAM agree that this defect can turn positive (a donor level), and that it is stable at a charge of +1 and 0. A level counts here however deep it is, and needn't dope the crystal. Further charges may be stable in HSE06 and DD-RSH-CAM. No level has a value in two of them. Levels that aren't settled in HSE06 and DD-RSH-CAM are left out of this comparison, and may differ more. These results aren't independent: the hybrids start from r²SCAN+rVV10's structures and spins, or from each other's, and try no other charge, and r²SCAN+rVV10 takes HSE06's band edges.", "formation_energy_from_the_elements_in_mid_gap": {"about": "The guest comes from its element at 0 K, and any atom that it replaces returns to its own, so no compound limits their chemical potentials. The Fermi level is in the middle of HSE06's gap, and each method has its own lowest charge there. The elements have r²SCAN's structures and magnetic orders in each method, but for weak moments and moves worth under 0.05 eV, and any change that r²SCAN found in a larger supercell is added in each. Unless it's noted otherwise, the r²SCAN and rev-vdW-DF2 values are VASP's, shifted by our DFT code's difference from it on single points in r²SCAN. The HSE06 value comes from the same code and supercells as its levels, with no dispersion forces. The rev-vdW-DF2 value comes from single points in VASP on r²SCAN's structures and spins, at each charge within 0.5 eV of the lowest in r²SCAN. HSE06's and rev-vdW-DF2's formation energies haven't been checked against measurements. The charge in mid-gap is +1 in r²SCAN+rVV10, 0 in rev-vdW-DF2.", "r²SCAN+rVV10": {"program": "VASP, shifted towards our DFT code", "charge": 1, "energy_eV": 0.8}, "HSE06": {"no_value": "It isn't settled in this method."}, "rev-vdW-DF2": {"program": "VASP, shifted towards our DFT code", "charge": 0, "energy_eV": 0.94}, "agreement": {"on_the_sign": "they agree", "spread_eV": 0.14, "spread_as_percent_of_the_mean_size": 16}}, "explaining_quantities": {"about": "These are for the first supercell, and the charges that came out stable, except those whose energy is only an estimate. Each functional relaxes from the last one's structure, and stops once it's predicted to gain under 8 meV more (16 in r²SCAN, after its first step), so distances may be a few hundredths of an Å off its own minimum, or still the last one's. One k-point can split bonds that should be equal, by as much as 6% for a soft centre in a narrow gap, and so a splitting of that size doesn't show a real distortion. A guest's move off its site may be false too. Orbitals are Kohn–Sham ones at the supercell's one k-point, which misses the band edges, and count from that functional's own valence-band top with no correction for the cell's charge, so they aren't transition levels. The nearest atoms needn't all be bonded.", "host_band_edges_on_r²SCAN+rVV10's_structure_with_the_mean_potentials_aligned": {"r²SCAN+rVV10": {"valence_band_top_eV": 0.0, "conduction_band_bottom_eV": 0.29}, "HSE06": {"valence_band_top_eV": -0.22, "conduction_band_bottom_eV": 0.39}}, "host_static_permittivity_in_r²SCAN_principal_values": [36.9, 36.9, 52.2], "r²SCAN+rVV10": {"moments_and_shares": "within VASP's atomic spheres", "by_charge": {"+1": {"nearest_atoms_Å": {"Te": [2.55, 2.63, 2.68, 2.7, 2.75, 2.78]}, "largest_move_of_a_host_atom_Å": 0.29, "the_cell's_moment_μB": 2, "moment_on_the_guest_μB": 1.72, "highest_filled_orbital": {"eV": -0.31, "percent_on_the_guest": 8}, "lowest_empty_orbital": {"eV": 0.49, "percent_on_the_guest": 31}}, "0": {"nearest_atoms_Å": {"Te": [2.49, 2.57, 2.57, 2.6, 2.66, 2.71]}, "largest_move_of_a_host_atom_Å": 0.26, "the_cell's_moment_μB": 1, "moment_on_the_guest_μB": 1.22, "highest_filled_orbital": {"eV": 0.04, "percent_on_the_guest": 44}, "lowest_empty_orbital": {"eV": 0.58, "percent_on_the_guest": 22}}}}, "HSE06": {"moments_and_shares": "Hirshfeld's and Voronoi's, in our DFT code", "by_charge": {"+1": {"is_settled": false, "nearest_atoms_Å": {"Te": [2.62, 2.65, 2.75, 2.76, 2.78, 2.79]}, "largest_move_of_a_host_atom_Å": 0.28, "the_cell's_moment_μB": 2, "moment_on_the_guest_μB": 1.87, "highest_filled_orbital": {"eV": -0.34, "percent_on_the_guest": 3}, "lowest_empty_orbital": {"eV": 1.05, "percent_on_the_guest": 4}}}}, "DD-RSH-CAM": {"moments_and_shares": "Hirshfeld's and Voronoi's, in our DFT code", "by_charge": {"+1": {"is_settled": false, "nearest_atoms_Å": {"Te": [2.71, 2.77, 2.81, 2.85, 2.86, 2.94]}, "largest_move_of_a_host_atom_Å": 0.26, "the_cell's_moment_μB": 2, "moment_on_the_guest_μB": 2.66, "highest_filled_orbital": {"eV": 0.25, "percent_on_the_guest": 8}, "lowest_empty_orbital": {"eV": 0.73, "percent_on_the_guest": 1}}}}}, "structure": {"host": {"relaxed_in": "r²SCAN+rVV10", "relaxed_by": "our DFT code", "cell": {"a": 4.472, "c": 5.946}, "sites": [["Te", "3a", 0.2642, 0, "1/3"]], "starting_structure": "a measured one from the Crystallography Open Database"}, "defect_in_r²SCAN+rVV10": {"supercell_vectors_Å": [[-13.417, 0.0, 0.0], [-6.708, -11.619, 0.0], [-6.708, 3.873, 11.891]], "the_16_nearest_atoms_from_the_guest_by_charge_Å": {"+1": [["Te", -0.03, -2.48, -0.6], ["Te", -2.1, -0.37, 1.54], ["Te", 2.17, -0.5, 1.49], ["Te", -0.41, 0.63, -2.6], ["Te", -2.09, 1.7, -0.56], ["Te", 2.22, 1.6, -0.51], ["Te", -0.4, 0.73, 3.59], ["Te", 0.04, 3.53, 1.56], ["Te", 1.88, -3.32, -2.52], ["Te", 0.0, -4.43, 1.58], ["Te", 4.02, 0.59, -2.48], ["Te", -2.74, -3.25, -2.48], ["Te", -4.44, -2.19, -0.49], ["Te", 2.24, -0.47, -4.45], ["Te", 4.48, -2.22, -0.51], ["Te", -2.29, -0.51, -4.48]], "0": [["Te", -2.12, -1.19, 0.52], ["Te", 0.62, 0.03, 2.49], ["Te", 0.65, -1.86, -1.65], ["Te", 2.41, -0.87, 0.44], ["Te", -1.51, 1.54, -1.56], ["Te", 0.25, 2.67, 0.37], ["Te", 0.7, 0.18, -3.75], ["Te", 2.98, 1.82, -1.64], ["Te", -3.86, 0.04, 2.41], ["Te", -1.52, 3.81, 2.34], ["Te", -3.85, -2.19, -1.64], ["Te", -1.53, -3.92, 2.34], ["Te", 0.23, -4.87, 0.35], ["Te", 0.64, -2.24, 4.42], ["Te", -1.63, 1.77, 4.39], ["Te", -4.18, 2.8, 0.36]]}}}, "notes": {"on all the methods": ["Charges from +3 to −1 were calculated, in a supercell of 54 atoms whose images lie 13.4 Å apart. There, at one mean-value k-point, away from Γ, VASP relaxed 61 defect structures with PBEsol, and then, with r²SCAN+rVV10, the best at each charge that the defect held. A relaxation stops, often at its first step in the second functional, once it is predicted to gain under 4 meV more in the first or 8 meV in the second (16 after its first step), and that gain is counted. One that runs out of steps may have up to 50 meV left. The size correction (after Kumagai and Oba) uses a static permittivity of 37 to 52 by axis. Across a direct gap of only 0.37 eV that permittivity may be too large, and so the correction too small. It may also be unconverged. Of the structures in PBEsol, 36 began from random places, at charges of +1, 0 and −1. Where PBEsol left other forms near the best there, the lowest few were relaxed in r²SCAN+rVV10 too. That stage, with its finds carried to nearby charges, lowered the first supercell's own state by 0.08 eV at +1, 0.08 eV at 0 and 0.14 eV at −1. Since the first supercell's size can decide between close structures, one more of them, at a charge of 0, was relaxed in r²SCAN+rVV10 in a larger one too. No clearly lower state came of that.", "Only its likeliest places and some random ones were calculated, so a lower one may have been missed.", "A guest that takes a host atom's site, and leaves that atom between the others, can count as this defect too, but the search often misses such forms. The values aren't compared with those of the two as separate defects, which may cost less.", "Only the nearest neighbours are listed, so longer bonds may be left out.", "Every value leaves out spin–orbit coupling, which in r²SCAN+rVV10 narrows the host's gap by 0.18 eV (56%).", "The host was relaxed with its symmetry kept. On a coarser k-mesh that both codes took, VASP's gap with the supercell's PAW files differs from our DFT code's in HSE06 by −0.056 eV (−9.1%), and in DD-RSH-CAM by −0.037 eV (−9.0%). The conduction-band bottom is set by our DFT code's gap, so depths below it from VASP's cells would change by as much against VASP's own.", "DD-RSH-CAM's share of exact exchange comes from the electronic permittivity in r²SCAN, and wasn't made self-consistent. Fitted to the screening in the random-phase approximation on r²SCAN's bands, its inverse range is 1.17 Å⁻¹.", "Spin–orbit coupling closes the host's gap in r²SCAN, or nearly does, and may invert its bands, so that gap's change may understate how far the edges move.", "The search can still miss a lower structure. In 91 settled defects of a random sample, twelve further random starting structures at each charge that they held lowered the least energy at some Fermi level by over 0.1 eV in 11, in r²SCAN's first supercell. The median of those falls was 0.4 eV (17% of the gap), and the largest 1.9 eV. Counting unstable charges too, 27 of 424 states fell by over 0.1 eV. This record's values include no such further random structures.", "At a charge of +1, 0 and −1, the stage with random starts replaced the search's earlier state, for a gain of under 0.5 eV. That earlier state may not have gone on to any larger supercell or hybrid, where it could be the lower. ", "To scale any error here, 0.1 eV is 16% of this crystal's gap in HSE06. The tests and other runs of ours that the methods' notes cite mostly used earlier builds of the programs."], "on r²SCAN+rVV10": ["Aligned by the mean electrostatic potential, HSE06's valence-band top lies 0.22 eV below r²SCAN+rVV10's, and its conduction-band bottom 0.10 eV above r²SCAN+rVV10's, whose gap is 0.29 eV with the supercell's settings. Unless it is said below, a deep level stays put while those edges move, so its depth changes by that edge's shift.", "With r²SCAN+rVV10, VASP also relaxed the states that are stable or nearly so in a larger supercell, of 117 atoms whose images lie 17.2 Å apart, and corrected them likewise. That changed their energies by −0.01 eV at +1, +0.05 eV at 0 and +0.08 eV at −1. In that cell they and the perfect crystal were last relaxed with four k-points in place of one, which by itself changed their energies by up to 0.02 eV. The results include those changes, while the structures are the first cell's. Any other charge takes the change of the nearest one that was repeated. Counting from the valence-band top, the first cell alone gave (+1/0) at 0.49 eV.", "No negative state was found to be stable in the gap (though the crossing (0/−1) lies only 0.07 eV inside the conduction band).", "At a charge of +1, with two unpaired electrons and 91% of the atoms' spin on one Co, it has 6 Te at 2.55 to 2.78 Å. At a charge of 0, with one unpaired electron and 84% of the atoms' spin on one Co, it has 6 Te at 2.49 to 2.71 Å.", "From its element at 0 K, whatever else that would form, it costs 0.62 eV less.", "Where Co has a partly filled d or f shell, its levels are less sure, since r²SCAN misplaces such a shell.", "These numbers aren't settled, and are only for information. With the Fermi level at the valence-band top, the formation energy came out at 2.42 eV at a charge of +3.", "The chemical potentials rest on energies at 0 K in r²SCAN+rVV10, by our DFT code, of the elements, the host and any competing phases, each relaxed within its symmetry and searched for lower magnetic states in small cells. Those phases were picked from lists of known and predicted crystals by earlier calculations and learned potentials' estimates, so one may have been missed. Unmeasured cells that seem to be only the host with a little of the guest weren't counted."], "on HSE06": ["Our DFT code then relaxed the perfect cell and seven of the defect's structures in HSE06, on the same lattice but without dispersion forces. The perfect cell's atoms moved by up to 0.03 Å, which gained 0.23 eV, and the defect's structures were given the same moves beforehand. The valence-band top and the gap of 0.61 eV are HSE06's by our DFT code for the crystal's own cell, whose atoms were relaxed likewise, but on a k-mesh and with its symmetry kept. That hardly changed the gap.", "At each structure's end our DFT code searched for a lower electronic state, with the net spin free. The atoms were held in that search, so it can miss a state that is lower only once they have moved. At a charge of +3 it found a state 0.87 eV lower, with a net moment of 2.0 μB, which isn't counted, since a carrier is in a band or a wide orbital there, which gains too much by exchange with itself in so small a cell. At a charge of −1 the state that counts is that search's, with opposed moments and no net spin, and lies 0.44 eV below the state with no net spin from which the search began, which is part of its gain on relaxing.", "At a charge of +1 the defect was also relaxed from the structure and spin that it has in DD-RSH-CAM, which gave no clearly lower state that it holds tightly. At a charge of 0 the defect was also relaxed from the structure and spin that it has in DD-RSH-CAM, which gave no clearly lower state that it holds tightly.", "With r²SCAN+rVV10, VASP also relaxed the states that are stable or nearly so in a larger supercell, of 117 atoms whose images lie 17.2 Å apart, and corrected them likewise. That changed their energies by −0.01 eV at +1, +0.05 eV at 0 and +0.08 eV at −1. In that cell they and the perfect crystal were last relaxed with four k-points in place of one, which by itself changed their energies by up to 0.02 eV. HSE06 wasn't run in that cell, and its energies at those charges are given the same changes. Any other charge takes the change of the nearest one that was repeated.", "As the Fermi level rises through the gap, the defect's charge goes from +1 to 0. (+1/0) isn't settled: at a charge of 0, a further electron may well be held like the one before it, but this method can't show by how much. It isn't known whether the defect can turn negative.", "Counting from the valence-band top, the study from r²SCAN+rVV10's energies, in the same gap, has (+1/0) at 0.54 eV.", "At a charge of +1, with two unpaired electrons and 92% of the atoms' spin on one Co, it has 6 Te at 2.62 to 2.79 Å.", "The defect's own relaxation in HSE06 gained 0.08 eV at +3, 0.05 eV at +1, 0.14 eV at 0 and 0.50 eV at −1.", "Where Co has a partly filled d or f shell, its levels are less sure, since its starting structures and spins come from semilocal functionals, and a hybrid too can misplace such a shell.", "These further numbers aren't settled. By HSE06's own states, at +3, +1, 0 and −1, (+1/0) lies 0.25 eV inside the conduction band."], "on DD-RSH-CAM": ["Our DFT code then relaxed the perfect cell and seven of the defect's structures in DD-RSH-CAM, on the same lattice but without dispersion forces. The perfect cell's atoms moved by up to 0.01 Å, which gained 0.02 eV, and the defect's structures were given the same moves beforehand. The valence-band top and the gap of 0.41 eV are DD-RSH-CAM's by our DFT code for the crystal's own cell, whose atoms were relaxed likewise, but on a k-mesh and with its symmetry kept. That hardly changed the gap. DD-RSH-CAM's share of exact exchange falls from 100% at short range to 3% at long range, which is the inverse of the crystal's electronic permittivity, and is half way between at 0.4 Å.", "At each structure's end our DFT code searched for a lower electronic state, with the net spin free. The atoms were held in that search, so it can miss a state that is lower only once they have moved. At a charge of −1 the state that counts is that search's, with opposed moments and no net spin, and lies 2.58 eV below the state with no net spin from which the search began, which is part of its gain on relaxing.", "At a charge of +1 the defect was also relaxed from the structure and spin that it has in HSE06, which gave no clearly lower state that it holds tightly. At a charge of 0 the defect was also relaxed from the structure and spin that it has in HSE06, which gave no clearly lower state that it holds tightly.", "With r²SCAN+rVV10, VASP also relaxed the states that are stable or nearly so in a larger supercell, of 117 atoms whose images lie 17.2 Å apart, and corrected them likewise. That changed their energies by −0.01 eV at +1, +0.05 eV at 0 and +0.08 eV at −1. In that cell they and the perfect crystal were last relaxed with four k-points in place of one, which by itself changed their energies by up to 0.02 eV. DD-RSH-CAM wasn't run in that cell, and its energies at those charges are given the same changes. Any other charge takes the change of the nearest one that was repeated.", "As the Fermi level rises through the gap, the defect's charge goes from +1 to 0. (+1/0) isn't settled: at a charge of 0, a further electron may well be held like the one before it, but this method can't show by how much. It isn't known whether the defect can turn negative.", "Counting from the valence-band top, the study from r²SCAN+rVV10's energies, in HSE06's gap of 0.6 eV, has (+1/0) at 0.54 eV. That puts (+1/0) 0.07 eV below HSE06's conduction-band bottom.", "At a charge of +1, with two unpaired electrons and 78% of the atoms' spin on one Co, it has 6 Te at 2.71 to 2.94 Å.", "In DD-RSH-CAM some of the charge is in a band at a charge of +3, so that state is left out.", "The defect's own relaxation in DD-RSH-CAM gained 0.35 eV at +1, 0.48 eV at 0 and 2.97 eV at −1.", "Where Co has a partly filled d or f shell, its levels are less sure, since its starting structures and spins come from semilocal functionals, and a hybrid too can misplace such a shell.", "These further numbers aren't settled. By DD-RSH-CAM's own states, at +3, +1, 0 and −1, (+1/0) lies 0.07 eV inside the conduction band."]}, "run_times": ["HSE06 single point, with a search for lower states, in our DFT code (54 atoms): 979 s on 8 vCPUs (Intel Xeon).", "HSE06 relaxation, with a search for lower states, in our DFT code, 9 runs (54 to 55 atoms): 431 to 8,659 s each on 8 vCPUs (AMD EPYC, Intel Xeon).", "HSE06 band edges of the host in our DFT code, 2 runs (3 atoms): 19 to 44 s each on 16 vCPUs (Intel Xeon).", "HSE06 relaxation of the host's own cell in our DFT code (3 atoms): 12 s on 8 vCPUs (AMD EPYC).", "DD-RSH-CAM single point, with a search for lower states, in our DFT code (54 atoms): 1,734 s on 8 vCPUs (Intel Xeon).", "DD-RSH-CAM relaxation, with a search for lower states, in our DFT code, 9 runs (54 to 55 atoms): 820 to 24,892 s each on 8 vCPUs (AMD EPYC, Intel Xeon).", "DD-RSH-CAM band edges of the host in our DFT code, 2 runs (3 atoms): 25 to 113 s each on 16 vCPUs (Intel Xeon).", "DD-RSH-CAM relaxation of the host's own cell in our DFT code (3 atoms): 31 s on 8 vCPUs (Intel Xeon).", "HSE06 single point of a reference in our DFT code (2 atoms): 239 s on 8 vCPUs (AMD EPYC).", "r²SCAN+rVV10 single point, with a search for lower states, in our DFT code, 3 runs (54 to 55 atoms): 170 to 604 s each on 8 vCPUs (Intel Xeon).", "r²SCAN+rVV10 single point of a reference in our DFT code (2 atoms): 22 s on 8 vCPUs (AMD EPYC)."]}